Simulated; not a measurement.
{"formula": "PrOsPO", "space_group": "P4/nmm", "property": "surface energy and work function", "of": {"face": "(0 0 1)", "terminations": ["P, with 2 Os at 1.18 Å beneath it as cut", "Pr, with 2 O at 1.21 Å beneath it as cut"]}, "method": {"name": "r²SCAN on a slab", "program": "our DFT code", "known_error": "In our r²SCAN tests, work functions were 0.2 eV too low on average and up to 0.7 (37 faces of 16 crystals), and five elements' mean surface energies within 21% of measurement; compounds' are untested."}, "notes": ["The surface stress is rough: in our test on one face of a metal, it went from 0.8 to 1.9 N/m with the mesh and the thickness.", "The cut breaks 24.4 Pr–P (3.39 Å) bonds per nm², for the two new faces together.", "The slab's two sides differ, so its energy and stress are their means, and any pair of numbers is in the order of the terminations.", "The slab is bare and stoichiometric. A learned potential (PET-OMat) chose its cut and starting positions, from which r²SCAN relaxed it, with its middle held. A reconstruction may have been missed, and no other thickness was tried.", "The values leave out spin–orbit coupling.", "The remaining notes are on the crystal's structure and ground state.", "Pr is calculated as trivalent, with its 4f electrons held in the core, so their moment and levels are left out. Its PAW file is pslibrary's, regenerated with an added f projector that was set by agreement with VASP.", "The ground state's values with spin–orbit coupling are our DFT code's without it, plus the changes that VASP finds in r²SCAN, since our DFT code can't add it with our PAW files that hold 4f electrons in the core."], "values": {"mean_surface_energy_J_per_m2": 1.33, "work_function_eV": [5.25, 3.57], "mean_tensile_surface_stress_averaged_over_directions_N_per_m": -0.7, "outer_atoms_move_out_from_slab_middle_A": [{"P": -0.07}, {"Pr": -0.22}]}, "structure": {"origin_choice": 2, "cell": {"a": 4.047, "c": 8.387}, "sites": [["Pr", "2c", 0.25, 0.25, 0.3562], ["Os", "2a", 0.75, 0.25, 0], ["P", "2c", 0.25, 0.25, 0.8595], ["O", "2b", 0.75, 0.25, 0.5]], "relaxed_in": "r²SCAN", "starting_structure": "a calculated one from the Materials Project", "slab": {"atoms": 16, "thickness_A": 16.8, "surface_cell": {"a": 4.05, "b": 4.05, "gamma": 90.0}}}, "ground_state": {"method": "r²SCAN", "program": "our DFT code", "energy_above_hull_meV_per_atom": 0, "magnetic_order_without_4f_moments": "none"}, "run_times": {"this_property": ["The learned potential PET-OMat, first guess at the structure, which DFT may not use (8 atoms): 12 s on 4 vCPUs (AMD EPYC).", "The learned potential PET-OMat, screening and relaxations of candidate slabs, 3 runs (at most 112 atoms): from 27 s (1 face) to 2.9 min (13 faces) on 16 vCPUs (AMD EPYC), summing to 4.0 min.", "Our DFT code, r²SCAN relaxation in a fixed cell, 3 runs (cell with vacuum): from 14 s (16 atoms, 81 k-points, 5 steps) to 38 s (24 atoms, 36 k-points, 7 steps) on 16 vCPUs (AMD EPYC), summing to 77 s.", "Our DFT code, r²SCAN single point, 3 runs (cell with vacuum): from 18 s (16 atoms, 196 k-points) to 36 s (24 atoms, 84 k-points) on 16 vCPUs (AMD EPYC), summing to 80 s.", "Our DFT code, r²SCAN single point, 3 runs (8 atoms): from 20 s (1,568 k-points) to 53 s (1,512 k-points) on 4 vCPUs (AMD EPYC), summing to 1.8 min.", "Together these used 1.9 vCPU-hours.", "These runs were for 3 cuts of its faces together."]}}